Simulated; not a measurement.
{"formula": "GeO2", "space_group": "P3_121", "property": "electric field gradients and quadrupole couplings", "method": {"name": "r²SCAN", "program": "dft", "known_error": "In our tests on 74 crystals, 83 quadrupole couplings of various elements lay typically 10% from the measured ones, and within 25% four times in five, though small ones can be far off."}, "notes": ["The gradients are for atoms at rest. Vzz is the tensor's principal value of largest size. A coupling is the size of eQVzz/h, for the isotope's tabulated quadrupole moment Q (Stone, IAEA, INDC(NDS)-0833, 2021).", "The remaining notes are on the crystal's structure and ground state.", "A real form can lie above another if it is made at high pressure or temperature. DFT can also misrank two forms, as r²SCAN puts rutile above anatase, and hcp Co above bcc.", "The gap in r²SCAN is typically 20 to 30% too narrow, by our tests."], "structure": {"cell": {"a": 4.988, "c": 5.675}, "sites": [["Ge", "3a", 0.451, 0, "1/3"], ["O", "6c", 0.093, 0.6968, 0.4232]], "relaxed_in": "r²SCAN", "starting_structure": "a measured one from the Crystallography Open Database"}, "values": {"sites": {"Ge": {"Vzz_1e21_V_per_m2": -1.68, "asymmetry": 0.59, "isotope": "73Ge", "quadrupole_coupling_size_MHz": 7.97, "highest_NQR_line_MHz": 1.29}, "O": {"Vzz_1e21_V_per_m2": 12.4, "asymmetry": 0.58, "Vzz_axis": "at 25° to its shortest bond (to Ge)", "isotope": "17O", "quadrupole_coupling_size_MHz": 7.66, "highest_NQR_line_MHz": 2.17}}}, "ground_state": {"method": "r²SCAN", "program": "dft", "energy_above_hull_meV_per_atom": 58, "magnetic_order": "none"}, "notes_on_the_results": {"notes": ["By Löwdin's projections, O's p orbital along the axis of Vzz holds 1.49 electrons, and the two across it 1.79 each on average. These counts move charge from anions to cations, so they compare only between sites with like neighbours, and to about 0.03 electron. They can explain a change of tens of percent in a gradient, but no smaller one.", "The remaining notes are on the crystal's structure and ground state.", "The crystal lies 58 meV per atom above another structure of this formula, one from the Materials Project in space group P4_2/mnm."]}, "run_times": {"this_property": ["r²SCAN single point with electric field gradients (9 atoms, 448 k-points): 5 s on 4 vCPUs (AMD EPYC).", "r²SCAN single point (9 atoms, 448 k-points): 5 s on 4 vCPUs (AMD EPYC).", "Together these used 40 vCPU-seconds."]}}